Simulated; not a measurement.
{"formula": "Ba5Sc6O14", "space_group": "Cmc2_1", "property": "Raman spectrum", "method": {"name": "harmonic modes at Γ, from force constants, Born charges and Raman tensors by perturbation theory in r²SCAN, with Placzek's formula for a powder's areas at 532 nm and 300 K, off resonance", "program": "The DFT code, with our own scripts for the modes, their symmetries and their areas", "known_error": "In our tests on 40 insulators, half of 110 measured Raman lines were met within 1.4%, and nine in ten within 7%; the line of largest area was the one that is measured strongest in 8 of 10 crystals (whose spectra we took from memory), and no efficiency was set against a measured one."}, "notes": ["Strongest means of largest area. Widths aren't calculated, and a narrow line may stand taller.", "Only a few kinds of bond are examined in naming a mode's motion, so it may also stretch others.", "Stability away from Γ wasn't calculated.", "The remaining notes are on the crystal's structure and ground state.", "The gap in r²SCAN is typically 20 to 30% too narrow, by our tests."], "values": {"lines_allowed_by_symmetry": 147, "strongest_line_cm-1": 608, "strongest_line_percent_of_area": 9, "strongest_line_efficiency_1e-9_per_cm_per_sr": 42, "total_efficiency_1e-9_per_cm_per_sr": 450, "lines": [{"frequency_cm-1": 26, "symmetry": "A2", "area_percent_of_strongest": null, "kinetic_energy_and_motion": "Ba 68%, Sc 17%"}, {"frequency_cm-1": 42, "symmetry": "B1", "area_percent_of_strongest": null, "kinetic_energy_and_motion": "Ba 82%"}, {"frequency_cm-1": 43, "symmetry": "A1", "area_percent_of_strongest": null, "kinetic_energy_and_motion": "Ba 75%"}, {"frequency_cm-1": 48, "symmetry": "A2", "area_percent_of_strongest": null, "kinetic_energy_and_motion": "Ba 91%"}, {"frequency_cm-1": 52, "symmetry": "B1", "area_percent_of_strongest": 2, "kinetic_energy_and_motion": "Ba 81%"}, {"frequency_cm-1": 52, "symmetry": "B2", "area_percent_of_strongest": 2, "kinetic_energy_and_motion": "Ba 48%, Sc 27%, O 26%"}, {"frequency_cm-1": 53, "symmetry": "A1", "area_percent_of_strongest": 26, "kinetic_energy_and_motion": "Ba 50%, O 25%, Sc 25%"}, {"frequency_cm-1": 57, "symmetry": "A2", "area_percent_of_strongest": 1, "kinetic_energy_and_motion": "Ba 68%, O 20%"}, {"frequency_cm-1": 61, "symmetry": "A2", "area_percent_of_strongest": 9, "kinetic_energy_and_motion": "Ba 92%"}, {"frequency_cm-1": 63, "symmetry": "B2", "area_percent_of_strongest": 5, "kinetic_energy_and_motion": "Ba 61%, O 30%"}, {"frequency_cm-1": 71, "symmetry": "A2", "area_percent_of_strongest": 3, "kinetic_energy_and_motion": "Ba 81%"}, {"frequency_cm-1": 71, "symmetry": "A1", "area_percent_of_strongest": 4, "kinetic_energy_and_motion": "Ba 68%, O 20%"}, {"frequency_cm-1": 71, "symmetry": "B1", "area_percent_of_strongest": "<1", "kinetic_energy_and_motion": "Ba 83%"}, {"frequency_cm-1": 76, "symmetry": "B2", "area_percent_of_strongest": 2, "kinetic_energy_and_motion": "Ba 88%"}, {"frequency_cm-1": 77, "symmetry": "A1", "area_percent_of_strongest": 4, "kinetic_energy_and_motion": "Ba 65%, O 18%, Sc 17%"}, {"frequency_cm-1": 78, "symmetry": "B2", "area_percent_of_strongest": 2, "kinetic_energy_and_motion": "Ba 66%, O 23%"}, {"frequency_cm-1": 81, "symmetry": "A1", "area_percent_of_strongest": 3, "kinetic_energy_and_motion": "Ba 72%, O 18%"}, {"frequency_cm-1": 82, "symmetry": "B1", "area_percent_of_strongest": "<1", "kinetic_energy_and_motion": "Ba 80%"}, {"frequency_cm-1": 86, "symmetry": "B1", "area_percent_of_strongest": 2, "kinetic_energy_and_motion": "Ba 83%"}, {"frequency_cm-1": 89, "symmetry": "B2", "area_percent_of_strongest": "<1", "kinetic_energy_and_motion": "Ba 68%, Sc 19%"}, {"frequency_cm-1": 90, "symmetry": "A2", "area_percent_of_strongest": 2, "kinetic_energy_and_motion": "Ba 51%, Sc 26%, O 23%"}, {"frequency_cm-1": 92, "symmetry": "A1", "area_percent_of_strongest": 4, "kinetic_energy_and_motion": "Ba 77%"}, {"frequency_cm-1": 94, "symmetry": "A2", "area_percent_of_strongest": "<1", "kinetic_energy_and_motion": "Ba 81%"}, {"frequency_cm-1": 97, "symmetry": "B1", "area_percent_of_strongest": "<1", "kinetic_energy_and_motion": "Ba 71%, O 21%"}, {"frequency_cm-1": 100, "symmetry": "B2", "area_percent_of_strongest": 3, "kinetic_energy_and_motion": "Ba 69%, O 20%"}, {"frequency_cm-1": 102, "symmetry": "A1", "area_percent_of_strongest": 6, "kinetic_energy_and_motion": "Ba 48%, Sc 27%, O 25%"}, {"frequency_cm-1": 108, "symmetry": "A2", "area_percent_of_strongest": 5, "kinetic_energy_and_motion": "Ba 50%, O 30%, Sc 21%"}, {"frequency_cm-1": 109, "symmetry": "A1", "area_percent_of_strongest": 17, "kinetic_energy_and_motion": "Ba 57%, O 27%, Sc 15%"}, {"frequency_cm-1": 116, "symmetry": "B2", "area_percent_of_strongest": "<1", "kinetic_energy_and_motion": "Ba 81%"}, {"frequency_cm-1": 118, "symmetry": "B2", "area_percent_of_strongest": 7, "kinetic_energy_and_motion": "Ba 58%, O 23%, Sc 19%"}, {"frequency_cm-1": 122, "symmetry": "A1", "area_percent_of_strongest": 2, "kinetic_energy_and_motion": "Ba 72%, O 22%"}, {"frequency_cm-1": 123, "symmetry": "B1", "area_percent_of_strongest": 2, "kinetic_energy_and_motion": "Ba 51%, Sc 26%, O 23%"}, {"frequency_cm-1": 128, "symmetry": "B2", "area_percent_of_strongest": 3, "kinetic_energy_and_motion": "Ba 75%"}, {"frequency_cm-1": 128, "symmetry": "B1", "area_percent_of_strongest": 6, "kinetic_energy_and_motion": "O 46%, Sc 43%"}, {"frequency_cm-1": 131, "symmetry": "A2", "area_percent_of_strongest": 4, "kinetic_energy_and_motion": "O 49%, Sc 37%"}, {"frequency_cm-1": 134, "symmetry": "B2", "area_percent_of_strongest": 2, "kinetic_energy_and_motion": "O 58%, Sc 27%, Ba 16%"}, {"frequency_cm-1": 135, "symmetry": "B1", "area_percent_of_strongest": 8, "kinetic_energy_and_motion": "O 60%, Ba 22%, Sc 19%"}, {"frequency_cm-1": 138, "symmetry": "A2", "area_percent_of_strongest": "<1", "kinetic_energy_and_motion": "O 38%, Sc 35%, Ba 27%"}, {"frequency_cm-1": 141, "symmetry": "A1", "area_percent_of_strongest": 2, "kinetic_energy_and_motion": "O 46%, Ba 30%, Sc 24%"}, {"frequency_cm-1": 143, "symmetry": "A2", "area_percent_of_strongest": 2, "kinetic_energy_and_motion": "O 66%, Sc 21%"}, {"frequency_cm-1": 149, "symmetry": "B1", "area_percent_of_strongest": 5, "kinetic_energy_and_motion": "O 41%, Sc 35%, Ba 23%"}, {"frequency_cm-1": 150, "symmetry": "B2", "area_percent_of_strongest": 2, "kinetic_energy_and_motion": "O 56%, Sc 37%"}, {"frequency_cm-1": 156, "symmetry": "A1", "area_percent_of_strongest": 10, "kinetic_energy_and_motion": "O 72%, Sc 17%"}, {"frequency_cm-1": 158, "symmetry": "B1", "area_percent_of_strongest": 5, "kinetic_energy_and_motion": "O 47%, Sc 46%"}, {"frequency_cm-1": 160, "symmetry": "A1", "area_percent_of_strongest": 15, "kinetic_energy_and_motion": "O 52%, Sc 26%, Ba 22%"}, {"frequency_cm-1": 162, "symmetry": "A2", "area_percent_of_strongest": 6, "kinetic_energy_and_motion": "O 52%, Sc 42%"}, {"frequency_cm-1": 165, "symmetry": "B2", "area_percent_of_strongest": 23, "kinetic_energy_and_motion": "O 67%, Sc 22%"}, {"frequency_cm-1": 174, "symmetry": "B2", "area_percent_of_strongest": 2, "kinetic_energy_and_motion": "O 52%, Sc 40%"}, {"frequency_cm-1": 176, "symmetry": "A2", "area_percent_of_strongest": "<1", "kinetic_energy_and_motion": "O 68%, Sc 23%"}, {"frequency_cm-1": 176, "symmetry": "A1", "area_percent_of_strongest": 55, "kinetic_energy_and_motion": "O 58%, Sc 24%, Ba 19%"}, {"frequency_cm-1": 178, "symmetry": "B2", "area_percent_of_strongest": 6, "kinetic_energy_and_motion": "O 52%, Sc 34%"}, {"frequency_cm-1": 178, "symmetry": "B1", "area_percent_of_strongest": 1, "kinetic_energy_and_motion": "O 52%, Sc 27%, Ba 21%"}, {"frequency_cm-1": 182, "symmetry": "A1", "area_percent_of_strongest": 17, "kinetic_energy_and_motion": "O 59%, Sc 32%"}, {"frequency_cm-1": 187, "symmetry": "A1", "area_percent_of_strongest": 11, "kinetic_energy_and_motion": "O 49%, Sc 39%"}, {"frequency_cm-1": 189, "symmetry": "B2", "area_percent_of_strongest": "<1", "kinetic_energy_and_motion": "O 46%, Sc 32%, Ba 22%"}, {"frequency_cm-1": 190, "symmetry": "B2", "area_percent_of_strongest": 2, "kinetic_energy_and_motion": "O 50%, Sc 30%, Ba 20%"}, {"frequency_cm-1": 191, "symmetry": "B1", "area_percent_of_strongest": "<1", "kinetic_energy_and_motion": "O 66%, Sc 29%"}, {"frequency_cm-1": 192, "symmetry": "A2", "area_percent_of_strongest": 7, "kinetic_energy_and_motion": "O 46%, Sc 35%, Ba 19%"}, {"frequency_cm-1": 200, "symmetry": "A1", "area_percent_of_strongest": 20, "kinetic_energy_and_motion": "O 40%, Sc 38%, Ba 22%"}, {"frequency_cm-1": 201, "symmetry": "A2", "area_percent_of_strongest": 8, "kinetic_energy_and_motion": "O 80%"}, {"frequency_cm-1": 203, "symmetry": "B1", "area_percent_of_strongest": 7, "kinetic_energy_and_motion": "O 83%"}, {"frequency_cm-1": 204, "symmetry": "A1", "area_percent_of_strongest": 15, "kinetic_energy_and_motion": "O 73%, Sc 22%"}, {"frequency_cm-1": 212, "symmetry": "B2", "area_percent_of_strongest": 57, "kinetic_energy_and_motion": "O 84%"}, {"frequency_cm-1": 212, "symmetry": "B1", "area_percent_of_strongest": 17, "kinetic_energy_and_motion": "O 78%, Sc 21%"}, {"frequency_cm-1": 214, "symmetry": "A1", "area_percent_of_strongest": 7, "kinetic_energy_and_motion": "O 67%, Sc 23%"}, {"frequency_cm-1": 214, "symmetry": "A2", "area_percent_of_strongest": "<1", "kinetic_energy_and_motion": "O 64%, Sc 31%"}, {"frequency_cm-1": 215, "symmetry": "B2", "area_percent_of_strongest": 5, "kinetic_energy_and_motion": "O 71%, Sc 25%"}, {"frequency_cm-1": 217, "symmetry": "A2", "area_percent_of_strongest": 20, "kinetic_energy_and_motion": "O 77%, Sc 19%"}, {"frequency_cm-1": 222, "symmetry": "A1", "area_percent_of_strongest": 7, "kinetic_energy_and_motion": "O 62%, Sc 35%"}, {"frequency_cm-1": 225, "symmetry": "B2", "area_percent_of_strongest": 4, "kinetic_energy_and_motion": "O 52%, Sc 41%"}, {"frequency_cm-1": 229, "symmetry": "B1", "area_percent_of_strongest": 7, "kinetic_energy_and_motion": "O 66%, Sc 32%"}, {"frequency_cm-1": 237, "symmetry": "B2", "area_percent_of_strongest": 6, "kinetic_energy_and_motion": "O 52%, Sc 45%"}, {"frequency_cm-1": 242, "symmetry": "A1", "area_percent_of_strongest": 7, "kinetic_energy_and_motion": "O 73%, Sc 25%"}, {"frequency_cm-1": 246, "symmetry": "A2", "area_percent_of_strongest": 5, "kinetic_energy_and_motion": "O 76%, Sc 20%"}, {"frequency_cm-1": 247, "symmetry": "B1", "area_percent_of_strongest": 46, "kinetic_energy_and_motion": "O 88%"}, {"frequency_cm-1": 252, "symmetry": "B2", "area_percent_of_strongest": 11, "kinetic_energy_and_motion": "O 78%, Sc 17%"}, {"frequency_cm-1": 257, "symmetry": "A1", "area_percent_of_strongest": 7, "kinetic_energy_and_motion": "O 62%, Sc 34%"}, {"frequency_cm-1": 259, "symmetry": "A2", "area_percent_of_strongest": 7, "kinetic_energy_and_motion": "O 69%, Sc 29%"}, {"frequency_cm-1": 261, "symmetry": "A1", "area_percent_of_strongest": 6, "kinetic_energy_and_motion": "O 75%, Sc 23%"}, {"frequency_cm-1": 263, "symmetry": "B1", "area_percent_of_strongest": 1, "kinetic_energy_and_motion": "O 52%, Sc 48%"}, {"frequency_cm-1": 266, "symmetry": "B2", "area_percent_of_strongest": 8, "kinetic_energy_and_motion": "O 76%, Sc 23%"}, {"frequency_cm-1": 271, "symmetry": "B1", "area_percent_of_strongest": 4, "kinetic_energy_and_motion": "O 85%"}, {"frequency_cm-1": 272, "symmetry": "A2", "area_percent_of_strongest": 8, "kinetic_energy_and_motion": "O 74%, Sc 23%"}, {"frequency_cm-1": 284, "symmetry": "A2", "area_percent_of_strongest": "<1", "kinetic_energy_and_motion": "O 70%, Sc 29%"}, {"frequency_cm-1": 285, "symmetry": "B1", "area_percent_of_strongest": 4, "kinetic_energy_and_motion": "O 76%, Sc 23%"}, {"frequency_cm-1": 292, "symmetry": "B1", "area_percent_of_strongest": 7, "kinetic_energy_and_motion": "O 59%, Sc 39%"}, {"frequency_cm-1": 294, "symmetry": "A2", "area_percent_of_strongest": 3, "kinetic_energy_and_motion": "O 72%, Sc 27%"}, {"frequency_cm-1": 297, "symmetry": "B2", "area_percent_of_strongest": 5, "kinetic_energy_and_motion": "O 75%, Sc 25%"}, {"frequency_cm-1": 313, "symmetry": "A1", "area_percent_of_strongest": 4, "kinetic_energy_and_motion": "O 80%, Sc 18%"}, {"frequency_cm-1": 320, "symmetry": "B1", "area_percent_of_strongest": 1, "kinetic_energy_and_motion": "O 80%, Sc 19%"}, {"frequency_cm-1": 323, "symmetry": "A1", "area_percent_of_strongest": 10, "kinetic_energy_and_motion": "O 84%"}, {"frequency_cm-1": 336, "symmetry": "B2", "area_percent_of_strongest": 10, "kinetic_energy_and_motion": "O 84%"}, {"frequency_cm-1": 339, "symmetry": "A2", "area_percent_of_strongest": 2, "kinetic_energy_and_motion": "O 83%, Sc 16%"}, {"frequency_cm-1": 344, "symmetry": "A1", "area_percent_of_strongest": 3, "kinetic_energy_and_motion": "O 78%, Sc 21%"}, {"frequency_cm-1": 347, "symmetry": "B2", "area_percent_of_strongest": "<1", "kinetic_energy_and_motion": "O 77%, Sc 22%"}, {"frequency_cm-1": 353, "symmetry": "B2", "area_percent_of_strongest": 3, "kinetic_energy_and_motion": "O 86%"}, {"frequency_cm-1": 358, "symmetry": "A1", "area_percent_of_strongest": 8, "kinetic_energy_and_motion": "O 85%"}, {"frequency_cm-1": 359, "symmetry": "B1", "area_percent_of_strongest": "<1", "kinetic_energy_and_motion": "O 92%"}, {"frequency_cm-1": 362, "symmetry": "A2", "area_percent_of_strongest": "<1", "kinetic_energy_and_motion": "O 88%"}, {"frequency_cm-1": 406, "symmetry": "A1", "area_percent_of_strongest": 7, "kinetic_energy_and_motion": "O 51%, Sc 49%"}, {"frequency_cm-1": 415, "symmetry": "B2", "area_percent_of_strongest": "<1", "kinetic_energy_and_motion": "O 53%, Sc 46%"}, {"frequency_cm-1": 435, "symmetry": "A2", "area_percent_of_strongest": "<1", "kinetic_energy_and_motion": "O 74%, Sc 26%; stretches Sc–O"}, {"frequency_cm-1": 441, "symmetry": "A1", "area_percent_of_strongest": 6, "kinetic_energy_and_motion": "O 52%, Sc 48%"}, {"frequency_cm-1": 444, "symmetry": "B2", "area_percent_of_strongest": 1, "kinetic_energy_and_motion": "O 58%, Sc 42%"}, {"frequency_cm-1": 445, "symmetry": "B1", "area_percent_of_strongest": 1, "kinetic_energy_and_motion": "O 78%, Sc 21%; stretches Sc–O"}, {"frequency_cm-1": 453, "symmetry": "A1", "area_percent_of_strongest": 5, "kinetic_energy_and_motion": "O 59%, Sc 41%; stretches Sc–O"}, {"frequency_cm-1": 462, "symmetry": "B1", "area_percent_of_strongest": 1, "kinetic_energy_and_motion": "O 62%, Sc 38%; stretches Sc–O"}, {"frequency_cm-1": 462, "symmetry": "B2", "area_percent_of_strongest": "<1", "kinetic_energy_and_motion": "O 63%, Sc 36%; stretches Sc–O"}, {"frequency_cm-1": 467, "symmetry": "A2", "area_percent_of_strongest": 1, "kinetic_energy_and_motion": "O 56%, Sc 44%; stretches Sc–O"}, {"frequency_cm-1": 468, "symmetry": "B2", "area_percent_of_strongest": "<1", "kinetic_energy_and_motion": "Sc 51%, O 49%; stretches Sc–O"}, {"frequency_cm-1": 481, "symmetry": "A1", "area_percent_of_strongest": 27, "kinetic_energy_and_motion": "O 60%, Sc 40%; stretches Sc–O"}, {"frequency_cm-1": 487, "symmetry": "A2", "area_percent_of_strongest": 4, "kinetic_energy_and_motion": "O 58%, Sc 42%; stretches Sc–O"}, {"frequency_cm-1": 489, "symmetry": "A1", "area_percent_of_strongest": 24, "kinetic_energy_and_motion": "O 74%, Sc 26%; stretches Sc–O"}, {"frequency_cm-1": 489, "symmetry": "B1", "area_percent_of_strongest": 5, "kinetic_energy_and_motion": "O 63%, Sc 37%; stretches Sc–O"}, {"frequency_cm-1": 492, "symmetry": "B2", "area_percent_of_strongest": "<1", "kinetic_energy_and_motion": "O 76%, Sc 23%; stretches Sc–O"}, {"frequency_cm-1": 509, "symmetry": "B1", "area_percent_of_strongest": "<1", "kinetic_energy_and_motion": "Sc 52%, O 48%; stretches Sc–O"}, {"frequency_cm-1": 512, "symmetry": "A2", "area_percent_of_strongest": 11, "kinetic_energy_and_motion": "O 57%, Sc 43%; stretches Sc–O"}, {"frequency_cm-1": 515, "symmetry": "A1", "area_percent_of_strongest": 8, "kinetic_energy_and_motion": "O 58%, Sc 41%; stretches Sc–O"}, {"frequency_cm-1": 518, "symmetry": "B2", "area_percent_of_strongest": "<1", "kinetic_energy_and_motion": "O 66%, Sc 34%; stretches Sc–O"}, {"frequency_cm-1": 536, "symmetry": "B1", "area_percent_of_strongest": 2, "kinetic_energy_and_motion": "O 73%, Sc 27%; stretches Sc–O"}, {"frequency_cm-1": 536, "symmetry": "A2", "area_percent_of_strongest": "<1", "kinetic_energy_and_motion": "O 74%, Sc 26%; stretches Sc–O"}, {"frequency_cm-1": 537, "symmetry": "A1", "area_percent_of_strongest": 7, "kinetic_energy_and_motion": "O 72%, Sc 28%; stretches Sc–O"}, {"frequency_cm-1": 538, "symmetry": "B2", "area_percent_of_strongest": 18, "kinetic_energy_and_motion": "O 74%, Sc 26%; stretches Sc–O"}, {"frequency_cm-1": 546, "symmetry": "A1", "area_percent_of_strongest": 10, "kinetic_energy_and_motion": "O 66%, Sc 34%; stretches Sc–O"}, {"frequency_cm-1": 550, "symmetry": "A2", "area_percent_of_strongest": "<1", "kinetic_energy_and_motion": "O 74%, Sc 26%; stretches Sc–O"}, {"frequency_cm-1": 550, "symmetry": "B1", "area_percent_of_strongest": 31, "kinetic_energy_and_motion": "O 74%, Sc 26%; stretches Sc–O"}, {"frequency_cm-1": 556, "symmetry": "B2", "area_percent_of_strongest": 30, "kinetic_energy_and_motion": "O 71%, Sc 29%; stretches Sc–O"}, {"frequency_cm-1": 557, "symmetry": "A2", "area_percent_of_strongest": "<1", "kinetic_energy_and_motion": "O 69%, Sc 31%; stretches Sc–O"}, {"frequency_cm-1": 559, "symmetry": "B1", "area_percent_of_strongest": 27, "kinetic_energy_and_motion": "O 70%, Sc 29%; stretches Sc–O"}, {"frequency_cm-1": 562, "symmetry": "A1", "area_percent_of_strongest": 32, "kinetic_energy_and_motion": "O 72%, Sc 28%; stretches Sc–O"}, {"frequency_cm-1": 565, "symmetry": "A1", "area_percent_of_strongest": 14, "kinetic_energy_and_motion": "O 77%, Sc 23%; stretches Sc–O"}, {"frequency_cm-1": 582, "symmetry": "A2", "area_percent_of_strongest": "<1", "kinetic_energy_and_motion": "O 74%, Sc 26%; stretches Sc–O"}, {"frequency_cm-1": 585, "symmetry": "B1", "area_percent_of_strongest": 21, "kinetic_energy_and_motion": "O 73%, Sc 27%; stretches Sc–O"}, {"frequency_cm-1": 585, "symmetry": "B2", "area_percent_of_strongest": 11, "kinetic_energy_and_motion": "O 71%, Sc 29%; stretches Sc–O"}, {"frequency_cm-1": 598, "symmetry": "B2", "area_percent_of_strongest": "<1", "kinetic_energy_and_motion": "O 80%, Sc 19%; stretches Sc–O"}, {"frequency_cm-1": 606, "symmetry": "B2", "area_percent_of_strongest": 7, "kinetic_energy_and_motion": "O 81%, Sc 18%; stretches Sc–O"}, {"frequency_cm-1": 608, "symmetry": "A1", "area_percent_of_strongest": 100, "kinetic_energy_and_motion": "O 76%, Sc 24%; stretches Sc–O"}, {"frequency_cm-1": 644, "symmetry": "A1", "area_percent_of_strongest": 2, "kinetic_energy_and_motion": "O 87%; stretches Sc–O"}, {"frequency_cm-1": 672, "symmetry": "B2", "area_percent_of_strongest": 1, "kinetic_energy_and_motion": "O 96%; stretches Sc–O"}, {"frequency_cm-1": 672, "symmetry": "A1", "area_percent_of_strongest": 4, "kinetic_energy_and_motion": "O 95%; stretches Sc–O"}, {"frequency_cm-1": 677, "symmetry": "A2", "area_percent_of_strongest": "<1", "kinetic_energy_and_motion": "O 87%; stretches Sc–O"}, {"frequency_cm-1": 679, "symmetry": "B1", "area_percent_of_strongest": 1, "kinetic_energy_and_motion": "O 86%; stretches Sc–O"}, {"frequency_cm-1": 706, "symmetry": "B2", "area_percent_of_strongest": 1, "kinetic_energy_and_motion": "O 74%, Sc 26%; stretches Sc–O"}, {"frequency_cm-1": 723, "symmetry": "A1", "area_percent_of_strongest": "<1", "kinetic_energy_and_motion": "O 90%; stretches Sc–O"}, {"frequency_cm-1": 725, "symmetry": "B2", "area_percent_of_strongest": "<1", "kinetic_energy_and_motion": "O 87%; stretches Sc–O"}, {"frequency_cm-1": 725, "symmetry": "B1", "area_percent_of_strongest": "<1", "kinetic_energy_and_motion": "O 90%; stretches Sc–O"}, {"frequency_cm-1": 727, "symmetry": "A2", "area_percent_of_strongest": "<1", "kinetic_energy_and_motion": "O 89%; stretches Sc–O"}], "optical_modes_by_where_symmetry_allows_them": {"Raman": "34A2", "Raman and infrared": "40A1 + 33B1 + 40B2"}, "mean_electronic_permittivity": 3.43}, "structure": {"cell": {"a": 12.933, "b": 12.187, "c": 11.664}, "sites": [["Ba", "4a", 0, 0.0198, 0], ["Ba", "8b", 0.1402, 0.3266, 0.0441], ["Ba", "8b", 0.1563, 0.3769, 0.4769], ["Sc", "4a", 0, 0.2021, 0.2934], ["Sc", "4a", 0, 0.487, 0.7674], ["Sc", "8b", 0.1412, 0.1496, 0.7326], ["Sc", "8b", 0.242, 0.0985, 0.2647], ["O", "4a", 0, 0.1326, 0.6734], ["O", "4a", 0, 0.1955, 0.1278], ["O", "4a", 0, 0.3609, 0.3285], ["O", "4a", 0, 0.4976, 0.6005], ["O", "8b", 0.1274, 0.1455, 0.3682], ["O", "8b", 0.1287, 0.4363, 0.8491], ["O", "8b", 0.1566, 0.1467, 0.8989], ["O", "8b", 0.218, 0.2775, 0.6644], ["O", "8b", 0.2214, 0.0269, 0.6597]], "relaxed_in": "r²SCAN", "starting_structure": "a calculated one from the Alexandria database"}, "ground_state": {"method": "r²SCAN", "program": "dft", "energy_above_hull_meV_per_atom": 128, "magnetic_order": "none"}, "notes_on_the_results": {"notes": ["Its lines under 50 cm⁻¹ aren't counted among the strongest, in the shares or in the efficiencies. They lie close to the laser's own line, and their areas go nearly as the inverse square of an unsure frequency. As calculated, and in percent of the strongest line above 50 cm⁻¹, those areas are under 1 at 26, 21 at 42, 9 at 43 and under 1 at 48 cm⁻¹.", "In the vibration at 608 cm⁻¹, with the largest move of an atom taken as 0.1 Å, the first-order changes of length include −0.04 to +0.14 Å for Sc–O (1.93 to 2.02 Å long, and changing most at 1.93) and −0.06 to 0.00 Å for Ba–O (2.60 to 3.12 Å long, and changing most at 2.61).", "For the three strongest lines above 50 cm⁻¹, the sites with at least 15% of the kinetic energy are: O2 (29%), O7 (26%) and Sc1 (15%) in the A1 line at 608 cm⁻¹; O6 (25%) and O4 (18%) in the B2 line at 212 cm⁻¹; O9 (20%) in the A1 line at 176 cm⁻¹. An element's sites are numbered in the structure's order.", "Polar modes are given at their transverse frequencies, with only the Raman area that is scattered within about 15 cm⁻¹ of those. Their longitudinal and oblique waves scatter at other frequencies, up to 745 cm⁻¹, and are left out of the lines, the total and the shares."]}, "run_times": {"this_property": ["r²SCAN DFPT Γ-point phonons, permittivity and Born charges with their ground state (50 atoms, 16 k-points, further k-points of its own for the field's response): 6.9 min on 16 vCPUs (AMD EPYC).", "r²SCAN DFPT Raman tensors and χ⁽²⁾ with their ground state (50 atoms, 2×2×2 k-mesh, 18-point k-mesh for the density and further k-points of its own for the field's response): 4.8 min on 16 vCPUs (Intel Xeon).", "Together these used 3.1 vCPU-hours."]}}